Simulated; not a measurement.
{"formula": "In7AlAs8", "space_group": "F-43m", "property": "lattice thermal conductivity", "of": {"temperature_K": 600}, "method": {"name": "the phonons' Boltzmann equation with three-phonon, four-phonon and isotope scattering, and wave-like tunnelling between branches, on forces from r²SCAN+rVV10", "program": "The DFT code, phono3py 4.13 and FourPhonon 1.3, with our own scripts for the force constants", "known_error": "In our test of r²SCAN near 300 K on 44 crystals that are bonded in three dimensions, it lay typically 13% above single crystals' measured values and 50% above polycrystals', and one in ten was off by a factor of 2."}, "notes": ["The conductivity is the ordered model's. Scattering by disorder is left out, so the disordered alloy's may be several times lower, above all where it mixes unlike masses.", "The conductivity is a mean over directions, for the perfect lattice as it is at 0 K, whether or not that survives to this temperature.", "The force constants were fitted to the forces in 54 randomly displaced supercells, with Born charges found by perturbation theory with r²SCAN.", "The strongest bonds set the cubic forces' share, which says little of a loosely held atom.", "The carriers' medians are weighted by the heat that each mode carries, and that of the free path needn't be the product of the other two. These medians follow whichever modes still carry the heat, so more scattering can raise them.", "Branches are counted from the lowest at each wavevector.", "The phonons' mesh has 343 wavevectors, and a listed mode's share of the heat is that of all its equivalent wavevectors together. The modes nearest Γ also stand for the longer waves that the mesh misses, so their shares, and those of the lowest frequencies, depend on the mesh. The four-phonon rates are sampled at random, so the lifetime and share of a mode that is scattered mostly that way can be far off.", "Tunnelling between branches is in the conductivity, and is left out of the shares of the heat and of the medians. Tunnelling isn't calculated again for any figure in grains, with one isotope or without four-phonon scattering.", "The grains' walls are taken to scatter every phonon.", "This cell is nearly made up of copies of a smaller one, whose branches it folds together, so tunnelling's share isn't settled. In our test, on structures that a learned potential relaxed and with its forces, practically pure MgO, Si and AlN in cells of 16 to 64 atoms got 11 to 25% less conductivity than in their own cells, and up to 22% of it counted as tunnelling, against under 1%.", "Wavevectors q are in the reciprocal axes of the conventional cell."], "caution": "The crystal's structure or ground state is in some doubt; see the notes after the results.", "structure": {"cell": {"a": 12.055}, "sites": [["In", "4a", 0, 0, 0], ["In", "24g", 0.0007, 0.25, 0.25], ["Al", "4b", 0.5, 0.5, 0.5], ["As", "16e", 0.3804, 0.3804, 0.3804], ["As", "16e", 0.875, 0.875, 0.875]], "relaxed_in": "r²SCAN+rVV10", "starting_structure": "an ordered model of a disordered alloy, made by putting other elements into a structure from the Materials Project or the Crystallography Open Database and relaxing it with the learned potential PET-OMat"}, "values": {"conductivity_W_per_m_K": 6.8, "isotopically_pure_conductivity_W_per_m_K": 6.8, "conductivity_in_100_nm_grains_W_per_m_K": 3.2, "lattice_thermal_diffusivity_mm2_per_s": 4.6, "isochoric_heat_capacity_MJ_per_m3_K": 1.49, "heat_carriers": {"median_free_path_nm": 130, "median_speed_km_per_s": 2.0, "median_lifetime_ps": 65, "percent_of_heat_capacity_that_carries_half_the_heat": 0.78}, "frequency_below_which_heat_is_carried_cm-1": {"50%": 32, "90%": 71}, "percent_of_heat_by_frequency_cm-1": {"0 to 20": 16, "20 to 30": 16, "30 to 40": 29, "40 to 50": 15, "50 to 60": 9, "60 to 70": 4, "70 to 80": 4, "80 to 90": 2, "over 90": 5}, "percent_of_heat_by_branch": {"1": 25, "2": 23, "3": 21, "4": 3, "5": 4, "6": 1, "7 to 48": 22}, "modes_that_carry_the_most_heat": [{"branch": 3, "at": "q = (1/7, 1/7, 1/7)", "equivalent_wavevectors": 8, "frequency_cm-1": 32, "speed_km_per_s": 4.5, "lifetime_ps": 94, "percent_of_heat": 11.8}, {"branch": 3, "at": "q = (2/7, 0, 0)", "equivalent_wavevectors": 6, "frequency_cm-1": 32, "speed_km_per_s": 4.0, "lifetime_ps": 100, "percent_of_heat": 6.9}, {"branch": 2, "at": "q = (1/7, 1/7, 1/7)", "equivalent_wavevectors": 8, "frequency_cm-1": 14, "speed_km_per_s": 1.9, "lifetime_ps": 220, "percent_of_heat": 5.0}, {"branch": 1, "at": "q = (1/7, 1/7, 1/7)", "equivalent_wavevectors": 8, "frequency_cm-1": 14, "speed_km_per_s": 1.9, "lifetime_ps": 220, "percent_of_heat": 5.0}, {"branch": 1, "at": "q = (3/7, 1/7, 1/7)", "equivalent_wavevectors": 24, "frequency_cm-1": 29, "speed_km_per_s": 2.2, "lifetime_ps": 75, "percent_of_heat": 4.7}, {"branch": 9, "at": "q = (3/7, 1/7, 1/7)", "equivalent_wavevectors": 24, "frequency_cm-1": 55, "speed_km_per_s": 3.7, "lifetime_ps": 26, "percent_of_heat": 4.6}, {"branch": 2, "at": "q = (3/7, 1/7, 1/7)", "equivalent_wavevectors": 24, "frequency_cm-1": 29, "speed_km_per_s": 1.9, "lifetime_ps": 71, "percent_of_heat": 3.4}, {"branch": 5, "at": "q = (2/7, 2/7, 0)", "equivalent_wavevectors": 12, "frequency_cm-1": 47, "speed_km_per_s": 3.4, "lifetime_ps": 40, "percent_of_heat": 3.2}], "heat_capacity_weighted_anharmonic_linewidth_percent_of_frequency": 2.0, "cubic_forces_at_classical_thermal_displacements_percent_of_harmonic": 26, "four_phonon_percent_of_heat_carrying_phonons_scattering": 27, "tunnelling_percent_of_conductivity": null}, "ground_state": {"method": "r²SCAN+rVV10", "program": "dft", "energy_above_hull_meV_per_atom": 8, "magnetic_order": "none"}, "notes_on_the_results": {"notes": ["The conductivity would be 42% higher without four-phonon scattering, and 1% lower in the relaxation-time approximation.", "Our own correction for the longest sound waves, which phono3py's mesh samples poorly, gives 16% of the conductivity.", "A separate calculation of its harmonic spectrum, by frozen waves, found no imaginary mode at its own wavevectors.", "The remaining notes are on the crystal's structure and ground state.", "In r²SCAN+rVV10, a gap as narrow as this crystal's is often half the real one, or less."]}, "run_times": {"this_property": ["Drawing of randomly displaced supercells: 1 s on 4 vCPUs (Intel Xeon).", "r²SCAN+rVV10 single point, 58 runs: from 21 s (48 atoms, 12 k-points) to 82 s (80 atoms, 16 k-points) on 16 vCPUs (AMD EPYC), summing to 46 min.", "r²SCAN DFPT permittivity and Born charges with their ground state (16 atoms, 5×5×5 k-mesh, 5×5×5 k-mesh for the density and further k-points of its own for the field's response): 87 s on 16 vCPUs (AMD EPYC).", "phono3py and FourPhonon, phonon Boltzmann transport with three-phonon scattering and randomly sampled four-phonon processes, after a fit of force constants to given forces (16 atoms, 343 three-phonon q-points): 52 s on 16 vCPUs (AMD EPYC).", "Together these used 13 vCPU-hours."]}}